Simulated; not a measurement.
{"material": "amorphous SiO₂/largely crystalline HfO₂ with an oxide layer of 50% Ce and 50% Po", "family": "dipole layers between amorphous silica and largely crystalline hafnia", "design": {"dopant": "Ce", "codopant": "Po", "share": 50}, "added_cations_1e14_per_cm2": {"Ce": 3.63, "Po": 3.63}, "method": "Learned potentials made this structure. NEP89 quenched the two films, and PET-MAD relaxed them, and then, with every mass set to 25 u, melted the middle of the stack at 5000 K, held it at 3200 K for 4.5 ps, cooled it to 1400 K in 9 ps and then to 100 K, and relaxed it. r²SCAN at 500 eV (PAW, Γ point, dipole correction) then relaxed it for up to 12 steps, towards 0.12 eV/Å. Atoms tagged 0 stayed where the potentials put them, and those tagged 2 moved as one body. The undoped stacks' and crystalline oxides' values were calculated beforehand in the DFT code, with the same PAW files. A threshold shift is the vacuum step of a blank, which is the same stack with a layer of HfO₂, less this stack's.", "check_against_measurements": "This method missed its check: for six elements, differences between mean shifts were 0.32 V off, where 0.25 was allowed and predicting no change gives 0.44. That supports a large change's direction, and not its size. The other quantities are unchecked. No measured shift was compared for Ce. No measured shift was compared for Po.", "limits": "There is no silicon channel, gate metal or fixed charge, and the layer was put at the interface by hand. The potentials have no explicit long-range electrostatics. PET-MAD's energies favour large dipoles more than r²SCAN's do, so it probably exaggerates differences between layers. The slab's free faces can set its gap. The melt's height is fixed by an assumed volume for each oxide, which the added thickness mostly repeats.", "note": "This is one small glass. Its step scatters from glass to glass by 0.6 to 1.2 V, depending on the layer, so only the mean of many is a prediction. A state's shares are as the DFT code divides it among the atoms, and another division would give other shares.", "zero_of_the_shifts": "The blank only adds HfO₂ to HfO₂, which should shift nothing, yet its vacuum step lies 0.26 ± 0.05 V from that of the stack with no layer, for an unknown cause. So the zero of these shifts is unsure by about that much, and those from the blank were mostly more negative than the measured ones.", "threshold_shift_of_all_cells_V": {"mean": -0.741, "standard_error": 0.06, "cells": 122, "mean_from_the_stack_with_no_layer": -0.474}, "left_out_of_the_mean_because": "the gap was under 0.2 eV", "r2SCAN": {"vacuum_step_hafnia_less_silica_eV": 0.721, "slab_gap_eV": 0.059, "highest_filled_state_shares": {"O": 0.96, "Si": 0.0, "Hf": 0.04, "Po": 0.0, "Ce": 0.0}, "lowest_empty_state_shares": {"O": 0.04, "Si": 0.0, "Hf": 0.0, "Po": 0.01, "Ce": 0.96}, "threshold_shift_V": -1.775, "largest_force_left_eV_per_angstrom": 0.096, "dopants": {"Ce": {"effective_coordination_number": 5.16, "oxygen_bond_angstrom": 2.242, "share_of_its_oxygens_on_Si": 0.4, "share_of_its_oxygens_on_Hf": 0.65}, "Po": {"effective_coordination_number": 3.84, "oxygen_bond_angstrom": 2.087, "share_of_its_oxygens_on_Si": 0.36, "share_of_its_oxygens_on_Hf": 0.5}}, "Si_O_Si_bridges": 41, "oxygens_on_one_Si": 15, "O_O_bonds": 0}, "structure_from_the_learned_potentials": {"cell_angstrom": [10.5, 10.5, 30.0], "elements": "O Si O O O Si Si Si Si O O Si O O Si O O Si O O O Si O O O O O Si Si Si O O O O O Si O Si O Si O O O Si Si O O O Si Si O O Si O Si O O O O O O Si O O Si O O O O O O Si Hf O O Hf O Hf O Hf O O Hf O Hf O O O O O Hf Hf Hf O O Hf O O O Hf O Hf O Hf O O O O Hf Hf Hf Hf O Hf O O O Hf O O O O O Hf O Hf O O O O Hf O O O O Hf O O O O O Hf O O Po O O O Po O O O O O O O Ce O Ce Po O O Po Ce O O Ce O", "tags": "000101101000011110101101111000110100010111000001100111101000011001010111222211211122221111112221221122221111221112222112212122111112211121222211111111111111111111111111", "positions_angstrom": [[9.705, 2.914, 5.466], [5.353, 4.503, 6.877], [2.316, 9.972, 5.991], [8.993, 6.23, 14.171], [0.91, 6.389, 7.806], [9.216, 9.443, 11.051], [7.956, 0.914, 15.427], [0.956, 6.766, 6.207], [2.57, 4.492, 11.269], [6.154, 0.969, 8.072], [7.594, 1.298, 5.904], [10.492, 2.656, 8.616], [0.578, 3.699, 7.521], [5.809, 7.4, 9.589], [4.38, 6.199, 17.041], [2.13, 4.913, 9.751], [1.786, 9.964, 10.488], [9.18, 1.547, 6.243], [5.256, 10.143, 10.341], [6.654, 5.392, 6.497], [6.577, 5.377, 13.212], [1.474, 8.536, 11.262], [1.204, 1.643, 8.994], [2.622, 8.404, 12.349], [8.678, 10.175, 12.381], [6.475, 3.5, 10.573], [1.472, 3.398, 11.617], [7.882, 5.614, 7.503], [3.874, 9.891, 6.527], [2.011, 6.292, 8.992], [8.808, 6.584, 19.516], [9.057, 0.739, 16.598], [5.508, 2.968, 6.36], [4.129, 4.118, 11.03], [10.183, 0.298, 5.893], [0.75, 9.684, 6.456], [4.953, 0.424, 5.825], [7.394, 7.303, 9.678], [9.308, 1.839, 7.841], [5.041, 3.52, 9.816], [10.394, 8.458, 11.62], [2.713, 5.504, 12.545], [0.666, 5.363, 5.384], [6.073, 1.426, 6.507], [3.725, 6.947, 6.69], [9.153, 5.271, 6.658], [5.13, 4.514, 8.498], [4.169, 2.147, 16.452], [7.801, 4.414, 10.38], [10.303, 4.247, 6.2], [4.221, 5.457, 6.232], [10.025, 3.386, 9.965], [0.806, 0.122, 9.388], [10.253, 1.696, 12.063], [1.365, 6.918, 17.808], [3.804, 10.355, 8.091], [8.662, 3.902, 11.71], [2.442, 7.147, 5.754], [4.506, 8.368, 6.452], [0.769, 9.697, 8.089], [0.193, 8.203, 5.99], [9.698, 0.692, 13.181], [0.268, 10.443, 14.101], [7.91, 7.113, 8.153], [4.909, 0.551, 9.041], [1.654, 7.365, 10.139], [7.689, 4.542, 8.724], [4.435, 2.046, 9.528], [3.37, 6.848, 8.286], [4.463, 3.587, 13.948], [8.021, 8.598, 10.398], [10.291, 3.28, 11.684], [0.808, 6.533, 24.177], [0.8, 2.531, 22.609], [0.808, 5.056, 22.793], [4.306, 1.279, 24.19], [7.323, 10.029, 14.984], [3.084, 1.049, 18.135], [2.558, 5.383, 24.61], [9.071, 0.906, 18.73], [5.897, 4.043, 20.781], [0.576, 7.423, 16.428], [6.056, 3.943, 23.083], [6.058, 0.131, 24.616], [0.804, 1.276, 24.189], [7.804, 10.31, 22.795], [6.509, 6.647, 20.506], [2.422, 3.733, 20.998], [10.336, 3.974, 13.326], [7.228, 4.791, 15.997], [6.575, 8.749, 16.432], [0.684, 2.655, 20.441], [7.806, 6.532, 24.18], [4.303, 7.78, 22.602], [0.806, 10.311, 22.788], [5.919, 0.2, 19.258], [2.555, 2.573, 24.564], [7.801, 2.533, 22.604], [8.283, 7.991, 16.974], [0.982, 3.58, 17.295], [6.059, 7.822, 24.557], [7.805, 1.281, 24.188], [4.307, 10.308, 22.801], [2.556, 3.941, 23.088], [10.211, 2.685, 18.522], [5.42, 7.374, 17.406], [9.549, 3.94, 20.936], [2.019, 4.108, 15.399], [6.056, 9.194, 23.085], [9.555, 9.197, 23.074], [4.239, 8.055, 20.428], [4.526, 5.515, 13.582], [6.311, 7.588, 14.779], [4.307, 6.527, 24.185], [2.55, 7.825, 24.555], [9.548, 2.577, 24.566], [7.802, 7.782, 22.595], [0.85, 9.6, 20.144], [2.588, 8.985, 21.034], [9.557, 5.388, 24.607], [4.305, 5.056, 22.794], [9.99, 4.517, 15.857], [9.556, 7.828, 24.545], [4.01, 4.267, 19.908], [4.303, 2.529, 22.604], [2.555, 9.194, 23.08], [4.728, 4.81, 17.882], [1.543, 1.741, 16.51], [7.671, 4.467, 18.502], [1.266, 7.944, 19.02], [7.701, 4.979, 20.418], [9.557, 0.133, 24.605], [6.056, 5.381, 24.608], [10.02, 0.97, 20.494], [0.617, 5.479, 18.078], [7.86, 8.155, 20.431], [2.552, 0.131, 24.608], [7.274, 1.809, 18.857], [7.806, 5.06, 22.792], [0.808, 7.782, 22.591], [6.053, 2.574, 24.559], [9.554, 3.945, 23.089], [1.901, 0.95, 19.738], [5.232, 7.334, 12.347], [7.398, 7.296, 13.17], [4.73, 1.956, 19.024], [5.924, 10.422, 17.31], [4.295, 5.951, 15.426], [3.032, 2.377, 14.852], [7.814, 6.058, 10.684], [8.726, 1.614, 14.118], [0.061, 10.064, 18.291], [7.794, 9.764, 19.159], [7.016, 2.218, 15.659], [2.886, 6.617, 17.42], [5.991, 9.199, 20.882], [8.794, 6.038, 17.386], [2.466, 3.271, 18.544], [0.669, 9.856, 16.24], [0.577, 5.553, 14.418], [2.576, 9.977, 16.834], [3.742, 6.19, 20.042], [4.35, 8.279, 10.778], [8.017, 3.981, 14.338], [9.646, 8.912, 20.995], [4.129, 9.767, 19.13], [6.174, 3.11, 17.485], [9.794, 10.491, 9.984]]}, "structure_after_r2SCAN": {"cell_angstrom": [10.5, 10.5, 30.0], "elements": "O Si O O O Si Si Si Si O O Si O O Si O O Si O O O Si O O O O O Si Si Si O O O O O Si O Si O Si O O O Si Si O O O Si Si O O Si O Si O O O O O O Si O O Si O O O O O O Si Hf O O Hf O Hf O Hf O O Hf O Hf O O O O O Hf Hf Hf O O Hf O O O Hf O Hf O Hf O O O O Hf Hf Hf Hf O Hf O O O Hf O O O O O Hf O Hf O O O O Hf O O O O Hf O O O O O Hf O O Po O O O Po O O O O O O O Ce O Ce Po O O Po Ce O O Ce O", "tags": "000101101000011110101101111000110100010111000001100111101000011001010111222211211122221111112221221122221111221112222112212122111112211121222211111111111111111111111111", "positions_angstrom": [[9.705, 2.914, 5.466], [5.353, 4.503, 6.877], [2.316, 9.972, 5.991], [8.573, 6.365, 14.149], [0.91, 6.389, 7.806], [9.156, 9.474, 11.036], [7.363, 0.987, 15.294], [0.956, 6.766, 6.207], [2.484, 4.544, 11.291], [6.154, 0.969, 8.072], [7.594, 1.298, 5.904], [10.492, 2.656, 8.616], [0.578, 3.699, 7.521], [5.713, 7.804, 9.283], [3.716, 6.402, 17.072], [2.071, 4.914, 9.744], [1.758, 9.975, 10.472], [9.18, 1.547, 6.243], [5.159, 10.235, 10.416], [6.654, 5.392, 6.497], [6.256, 5.476, 13.147], [1.421, 8.56, 11.265], [1.204, 1.643, 8.994], [2.602, 8.489, 12.311], [8.511, 10.207, 12.308], [6.367, 3.5, 10.567], [1.317, 3.566, 11.772], [7.882, 5.614, 7.503], [3.874, 9.891, 6.527], [2.011, 6.292, 8.992], [8.09, 6.762, 19.499], [8.417, 0.794, 16.503], [5.508, 2.968, 6.36], [3.981, 4.006, 11.014], [10.183, 0.298, 5.893], [0.75, 9.684, 6.456], [4.953, 0.424, 5.825], [7.227, 7.433, 9.582], [9.308, 1.839, 7.841], [4.935, 3.504, 9.81], [10.339, 8.497, 11.623], [2.674, 5.706, 12.399], [0.666, 5.363, 5.384], [6.073, 1.426, 6.507], [3.725, 6.947, 6.69], [9.153, 5.271, 6.658], [5.13, 4.514, 8.498], [3.58, 2.257, 16.429], [7.579, 4.549, 10.358], [10.303, 4.247, 6.2], [4.221, 5.457, 6.232], [10.056, 3.364, 9.974], [0.78, 0.136, 9.38], [9.966, 1.85, 12.101], [0.709, 7.051, 17.81], [3.804, 10.355, 8.091], [8.584, 4.184, 11.575], [2.442, 7.147, 5.754], [4.506, 8.368, 6.452], [0.769, 9.697, 8.089], [0.193, 8.203, 5.99], [9.364, 0.824, 13.168], [-0.091, 10.607, 14.126], [7.91, 7.113, 8.153], [4.909, 0.551, 9.041], [1.642, 7.395, 10.124], [7.689, 4.542, 8.724], [4.374, 2.042, 9.438], [3.37, 6.848, 8.286], [4.026, 3.897, 14.125], [7.99, 8.612, 10.361], [10.13, 3.422, 11.709], [0.081, 6.718, 24.159], [0.073, 2.716, 22.591], [0.081, 5.241, 22.775], [3.579, 1.464, 24.171], [6.698, 10.109, 14.821], [2.436, 1.212, 18.196], [1.831, 5.568, 24.591], [8.415, 1.077, 18.66], [5.193, 4.217, 20.756], [0.004, 7.418, 16.318], [5.329, 4.127, 23.065], [5.331, 0.316, 24.597], [0.078, 1.461, 24.17], [7.077, 10.495, 22.776], [5.784, 6.845, 20.472], [1.682, 3.929, 20.954], [10.041, 4.082, 13.388], [6.709, 4.906, 15.922], [5.939, 8.846, 16.315], [-0.07, 2.838, 20.488], [7.08, 6.717, 24.161], [3.576, 7.965, 22.583], [0.079, 10.496, 22.769], [5.276, 0.354, 19.195], [1.828, 2.758, 24.545], [7.074, 2.718, 22.585], [7.652, 8.11, 16.85], [0.384, 3.692, 17.309], [5.332, 8.007, 24.539], [7.078, 1.466, 24.169], [3.58, 10.492, 22.782], [1.829, 4.126, 23.069], [9.544, 2.86, 18.49], [4.842, 7.517, 17.372], [8.816, 4.122, 20.9], [1.522, 4.38, 15.537], [5.329, 9.379, 23.067], [8.828, 9.382, 23.055], [3.564, 8.208, 20.458], [4.234, 5.814, 13.716], [5.674, 7.548, 14.627], [3.58, 6.712, 24.166], [1.823, 8.01, 24.536], [8.822, 2.762, 24.547], [7.075, 7.967, 22.576], [0.144, 9.788, 20.155], [1.881, 9.136, 20.974], [8.83, 5.572, 24.589], [3.578, 5.241, 22.776], [9.441, 4.647, 15.858], [8.83, 8.013, 24.526], [3.3, 4.428, 19.911], [3.576, 2.714, 22.586], [1.828, 9.378, 23.061], [4.066, 4.984, 17.838], [0.936, 1.928, 16.423], [6.95, 4.66, 18.484], [0.408, 8.146, 18.911], [6.955, 5.156, 20.43], [8.83, 0.318, 24.587], [5.33, 5.566, 24.589], [9.296, 1.136, 20.457], [0.002, 5.606, 18.099], [7.153, 8.354, 20.443], [1.825, 0.316, 24.59], [6.618, 1.988, 18.672], [7.079, 5.245, 22.774], [0.082, 7.967, 22.572], [5.326, 2.758, 24.54], [8.827, 4.129, 23.07], [1.219, 1.148, 19.762], [5.115, 7.477, 12.08], [7.017, 7.408, 13.167], [4.125, 2.115, 18.977], [5.346, 10.461, 17.254], [3.542, 6.261, 15.455], [2.472, 2.675, 14.865], [7.328, 6.165, 10.619], [8.232, 1.648, 14.012], [-0.535, 10.337, 18.272], [7.164, 9.962, 19.159], [6.473, 2.332, 15.519], [2.277, 6.908, 17.553], [5.304, 9.395, 20.848], [8.166, 6.163, 17.44], [1.896, 3.422, 18.497], [0.082, 9.969, 16.274], [0.096, 5.733, 14.545], [1.957, 10.145, 16.868], [3.063, 6.354, 20.041], [4.209, 8.408, 10.589], [7.633, 4.065, 14.334], [8.941, 9.089, 20.969], [3.466, 9.993, 19.103], [5.516, 3.282, 17.378], [9.775, 10.517, 9.985]]}, "run_times": ["melt and quench of 2 cells with the learned potential PET-MAD, 64 runs (168 atoms): 2,161 to 6,933 s each on 4 vCPUs (AMD EPYC, Intel Xeon).", "r²SCAN relaxation, 127 runs (168 atoms): 713 to 6,654 s each on 16 vCPUs (AMD EPYC, Intel Xeon).", "HSE06 single point, 4 runs (168 atoms): 959 to 1,657 s each on 16 vCPUs (AMD EPYC, Intel Xeon).", "r²SCAN relaxation, with no result as it passed its time limit: 21,604 s on 16 vCPUs (Intel Xeon)."]}